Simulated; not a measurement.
{"formula": "K2HgTeSe", "space_group": "P2_1/m", "property": "band gap", "method": {"name": "HSE06, without phonons or spin–orbit coupling, but for the values that name the coupling", "program": "dft", "known_error": "In our tests on 150 semiconductors to which it gave 1 to 4 eV, HSE06 missed the measured gap by 0.3 eV on average, and was up to about 1 eV too narrow in ionic ones."}, "notes": ["The change that spin–orbit coupling makes to the gap is from HSE06 made self-consistent with it.", "In our tests on 16 gaps under 4 eV, HSE06 with the coupling was 0.2 eV narrower than measured on average, and it can be 1 eV narrower in an ionic crystal.", "Coordinates of k are in the reciprocal axes of the conventional cell."], "caution": "The crystal's structure or ground state is in some doubt; see the notes after the results.", "structure": {"cell": {"a": 7.61, "b": 4.69, "c": 9.847, "beta": 98.06}, "sites": [["K", "2e", 0.1518, 0.25, 0.3553], ["K", "2e", 0.2329, 0.25, 0.9232], ["Hg", "2e", 0.5169, 0.25, 0.6807], ["Te", "2e", 0.6938, 0.25, 0.3788], ["Se", "2e", 0.7943, 0.25, 0.8588]], "relaxed_in": "r²SCAN+rVV10", "starting_structure": "a calculated one from the Alexandria database"}, "values": {"band_gap_eV": 1.58, "gap_type": "indirect", "valence_top_at": "Γ", "conduction_bottom_at": "zone-boundary point k = (0.5, 0, 0)", "least_direct_gap_eV": 1.67, "least_direct_gap_at": "Γ", "band_gap_with_spin_orbit_eV": 1.47, "least_direct_gap_with_spin_orbit_eV": 1.57}, "ground_state": {"method": "r²SCAN+rVV10", "program": "dft", "energy_above_hull_meV_per_atom": 21, "band_gap_eV": 1.05, "band_gap_with_spin_orbit_eV": 0.97, "magnetic_order": "none"}, "notes_on_the_results": {"notes": ["The remaining notes are on the crystal's structure and ground state.", "The crystal's relaxation moved far from the starting structure."]}, "run_times": {"this_property": ["HSE06 single point with band energies, 2 runs (10 atoms): 22 s (12 k-points, bands at 1 k-point) and 40 s (50 k-points, bands at 4 k-points) on 16 vCPUs (Intel Xeon).", "HSE06+SOC single point with band energies (10 atoms, 12 k-points, bands at 1 k-point): 2.3 min on 16 vCPUs (Intel Xeon).", "Together these used 53 vCPU-minutes."]}}